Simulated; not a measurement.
{"formula": "SrNi2V2O8·2H2O", "space_group": "C2/m", "property": "band gap", "method": {"name": "HSE06, without phonons or spin–orbit coupling", "program": "dft", "known_error": "In our tests on 44 magnetic insulators of 3d metals, HSE06 missed the measured gap, mostly an edge of absorption, by 0.7 eV on average, and was usually too wide."}, "notes": ["Whether the gap is direct is judged in the zone of the magnetic cell, which is twice as large as the crystal's primitive cell and folds its bands.", "Excitations within a partly filled d shell can absorb light far below this gap.", "The remaining notes are on the crystal's structure and ground state.", "r²SCAN+U can choose the wrong magnetic order, or give one to a crystal that really has none."], "caution": "The crystal's structure or ground state is in some doubt; see the notes after the results.", "values": {"band_gap_eV": 4.26, "gap_type": "indirect, but nearly direct", "least_direct_gap_eV": 4.29, "sizes_of_the_largest_moments_within_atomic_spheres_μB": {"Ni": 1.72}}, "structure": {"cell": {"a": 9.305, "b": 6.143, "c": 7.59, "beta": 114.76}, "sites": [["Sr", "2a", 0, 0, 0], ["Ni", "4f", 0.25, 0.25, 0.5], ["V", "4i", 0.4181, 0, 0.2274], ["O", "4i", 0.1816, 0, 0.6357], ["O", "4i", 0.2865, 0, 0.9934], ["O", "4i", 0.3043, 0, 0.3608], ["O", "8j", 0.0324, 0.2692, 0.2727], ["H", "4i", 0.0747, 0, 0.6279], ["H", "4i", 0.2443, 0, 0.7851]], "relaxed_in": "r²SCAN+U (U = 2.4 eV on Ni and 1 eV on V)", "starting_structure": "a calculated one from the Open Quantum Materials Database"}, "ground_state": {"method": "r²SCAN+U", "program": "dft", "energy_above_hull_meV_per_atom": 3, "band_gap_eV": 3.17, "magnetic_order": "antiferromagnetic", "kind_of_order_is_decided_in_this_method": false}, "notes_on_the_results": {"notes": ["The remaining notes are on the crystal's structure and ground state.", "The magnetic order is undecided, since the lowest states are too close to rank with confidence.", "The gap depends on the order: in r²SCAN+U and on the same k-points, another state, with a net moment of 4.0 μB per formula unit, has a gap that is 0.19 eV narrower."]}, "run_times": {"this_property": ["HSE06 single point with band energies (38 atoms, 18 k-points, bands at 7 k-points, spin-polarised): 2.5 min on 16 vCPUs (Intel Xeon)."]}}